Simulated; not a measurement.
{"formula": "Mn3Ir", "space_group": "Pm-3m", "property": "relaxed structure and ground state", "method": {"name": "PBE", "program": "VASP 6.6.1", "in_general": "The crystal is relaxed with density functional theory in VASP, a plane-wave PAW code, using PBE, a GGA functional, with spin. DFT starts from a learned potential's guess (PET-MAD or PET-OMat) where that lies near the starting structure, and from the starting structure too where the guess goes far. A few collinear magnetic orders are tried wherever a moment survives, and the relaxation keeps the starting symmetry unless such an order lowers it. All this is at 0 K, for perfectly ordered crystals, without zero-point energy, spin–orbit coupling, a Hubbard U or long-range dispersion forces. VASP gives the energies, forces and stresses, and our own optimiser moves the atoms and the cell, with the stress corrected for the finite cutoff."}, "caution": "Some of these results are doubtful; see the notes after them.", "values": {"volume_Å3_per_atom": 12.53, "density_g_per_cm3": 11.83, "formation_energy_eV_per_atom": -0.179, "band_gap_eV": 0.0, "magnetic_order": "ferrimagnetic", "net_spin_moment_μB_per_formula_unit": 1.47, "largest_atomic_spin_moment_μB": 2.67}, "structure": {"cell": {"a": 3.687}, "sites": [["Mn", "3c", 0, 0.5, 0.5], ["Ir", "1a", 0, 0, 0]], "relaxed_in": "PBE", "starting_structure": "a calculated one from the Alexandria database", "before_relaxation": {"space_group": "Pm-3m", "cell": {"a": 3.694}, "sites": [["Mn", "3c", 0, 0.5, 0.5], ["Ir", "1a", 0, 0, 0]]}}, "notes_on_the_results": {"notes": ["Relaxed Mn₃Ir: space group Pm-3m, 4 atoms in the primitive cell, 12.53 Å³ per atom, 11.83 g/cm³", "Neighbours: Mn has 8 Mn at 2.61 Å and 4 Ir at 2.61 Å [cuboctahedron]. Ir has 12 Mn at 2.61 Å [cuboctahedron]. The shortest Ir–Ir distance is 3.69 Å.", "Formation energy: −0.179 eV per atom, from α-Mn (space group I-43m, taken as ferrimagnetic, unlike the real metal) and fcc Ir (space group Fm-3m).", "Magnetism: ferrimagnetic, with a net moment of 1.47 μB per formula unit (μ₀M = 0.343 T). Spins are opposed in 2/3 of the Mn–Mn pairs at 2.61 Å and in none at 3.69 Å. The moments within atomic spheres, whose radii are about 0.4 of each atom's shortest bond and so grow with it, are Mn 2.04 and −2.67 μB.", "This is the lowest state found from 19 collinear starts. On one structure close to the final one, rougher runs with fewer k-points give the states these energies in meV per Mn, by the share of Mn–Mn pairs that are opposed: this order (2/3 at 2.61 Å and none at 3.69 Å), −235; 2/3 at 2.61 Å and 1/3 at 3.69 Å, −127; half at 2.61 Å and all at 3.69 Å, −85; half at 2.61 Å and 2/3 at 3.69 Å, −76; parallel (0.9 μB on Mn), 0. With each relaxed and with the full k-points, this state lies 195 meV per Mn below parallel spins. The list leaves out further states, from −62 up.", "By our own fit to the orders' energies, the Mn–Mn pairs at 2.61 Å favour opposed spins, yet this order has 1/3 of them parallel. So a non-collinear order, which this search leaves out, is likely to be lower.", "Band gap (PBE): none, so it is a metal. The density of states at the Fermi level, averaged over about 0.1 eV, is 0.82 per eV per atom. Its spin polarisation is 26%, in favour of the minority spin."], "on_the_method": {"caveats": ["Its ground state is ferrimagnetic by opposed spins, unequal in size or number, on sites that are all alike in the starting structure."]}}, "run_times": {"this_calculation": ["VASP, PBE single point, 24 runs (light settings): from 15 s (4 atoms, 500 k-points) to 1.7 min (8 atoms, 250 k-points, spin-polarised) on 16 vCPUs, summing to 19 min.", "The learned potential PET-OMat, finite-difference Hessian to precondition DFT's relaxation, 11 runs: from 7 s to 9 s (both of those: 4 atoms) on 4 vCPUs (Intel Xeon), summing to 85 s.", "VASP, PBE relaxation, 11 runs (spin-polarised): from 2.0 min (4 atoms, 500 k-points, 4 steps) to 9.1 min (8 atoms, 192 k-points, 6 steps) on 16 vCPUs, summing to 36 min.", "VASP, PBE single point with band energies (4 atoms, 2,000 k-points, bands at 209 k-points, spin-polarised): 2.0 min on 16 vCPUs (AMD EPYC).", "Together these used 15 vCPU-hours."]}}